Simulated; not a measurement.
{"formula": "Mg6Ir", "space_group": "Cmcm", "property": "surface energy and work function", "of": {"face": "(1 1 0)", "termination": "Mg, with 2 Mg at 1.08 Å beneath it as cut"}, "method": {"name": "r²SCAN on a slab", "program": "dft", "known_error": "In our r²SCAN tests, work functions were 0.2 eV too low on average and up to 0.7 (37 faces of 16 crystals), and five elements' mean surface energies within 21% of measurement; compounds' are untested."}, "notes": ["The surface stress is rough: in our test on one face of a metal, it went from 0.8 to 1.9 N/m with the mesh and the thickness.", "The cut isn't flat, but goes round some atoms.", "The cut breaks 39.2 Mg–Mg (2.92 to 3.53 Å) and 3.9 Mg–Ir (2.82 Å) bonds per nm², for the two new faces together.", "The slab is bare and stoichiometric. A learned potential (PET-OMat) chose its cut and starting positions, from which r²SCAN relaxed it. A reconstruction may have been missed, and no other thickness was tried.", "The values leave out spin–orbit coupling."], "values": {"surface_energy_J_per_m2": 0.88, "work_function_eV": 3.54, "tensile_surface_stress_averaged_over_directions_N_per_m": 0.3, "outer_atoms_move_out_from_slab_middle_A": {"Mg": -0.41}}, "structure": {"cell": {"a": 8.399, "b": 7.372, "c": 9.133}, "sites": [["Mg", "8e", 0.1717, 0, 0], ["Mg", "8f", 0, 0.3333, 0.0862], ["Mg", "8g", 0.1852, 0.7131, 0.25], ["Ir", "4c", 0, 0.0318, 0.25]], "relaxed_in": "r²SCAN", "starting_structure": "a calculated one from the Alexandria database", "slab": {"atoms": 28, "thickness_A": 11.1, "surface_cell": {"a": 5.59, "b": 9.13, "gamma": 90.0}}}, "ground_state": {"method": "r²SCAN", "program": "dft", "energy_above_hull_meV_per_atom": 42, "magnetic_order": "none"}, "notes_on_the_results": {"notes": ["Another cut of this face gives 0.95 J/m²."]}, "run_times": {"this_property": ["The learned potential PET-OMat, first guess at the structure, which DFT may not use (14 atoms): 14 s on 4 vCPUs (AMD EPYC).", "The learned potential PET-OMat, screening and relaxations of candidate slabs, 4 runs (at most 112 atoms): from 47 s (1 face) to 4.7 min (12 faces) on 16 vCPUs (AMD EPYC), summing to 7.5 min.", "r²SCAN relaxation in a fixed cell, 2 runs (28 atoms, 28 k-points, cell with vacuum): 4 s (4 steps) and 4 s (5 steps) on one H100 GPU.", "r²SCAN relaxation in a fixed cell, 3 runs (cell with vacuum, 4 steps): from 17 s (28 atoms, 49 k-points) to 2.3 min (42 atoms, 28 k-points) on 16 vCPUs, summing to 3.0 min.", "r²SCAN single point, 5 runs: from 9 s (14 atoms, 800 k-points) to 54 s (28 atoms, 60 k-points, cell with vacuum) on 16 vCPUs, summing to 2.4 min.", "r²SCAN single point, 2 runs (14 atoms): 2.8 min (840 k-points) and 2.8 min (720 k-points) on 4 vCPUs (Intel Xeon).", "r²SCAN single point (42 atoms, 60 k-points, cell with vacuum): 5 s on one H100 GPU.", "Together these used 3.8 vCPU-hours and 12 s of an H100.", "These runs were for 5 cuts of its faces together."]}}